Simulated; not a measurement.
{"property": "capture of carriers at a defect's level", "host": "wurtzite AlN", "formula": "AlN", "space_group": "P6_3mc", "defect": "Ga on a site of Al next to an interstitial N", "symbol": "Ga_Al–N_i", "level": "(+3/+2)", "method": "Every value is calculated by DFT, and not measured, in our plane-wave PAW DFT code. Each is under its method's name: the screened hybrid HSE06; DD-r²SCAN, which is r²SCAN with a share of 1/ε∞ = 0.236 of unscreened exact exchange; the middle-range hybrid HISS; or plain r²SCAN, whose gap is too narrow. The cell has 160 sites, on r²SCAN's lattice, with one mean-value k-point and smooth cutoffs centred on 480 eV (HSE06 and HISS) and 510 eV (DD-r²SCAN and r²SCAN). Each charge's start came from a search of many sites, shapes and spins in r²SCAN and HSE06, on an earlier build. HSE06 relaxed those starts. To find two states that a downhill path joins, one charge's structure is then given the other charge and relaxed. Each method relaxed both states at those spins, and followed each along the line through the minima, with closed shells kept unpolarised. Lower electronic states were searched for at both minima's structures, and not at the other points. The points take a looser SCF tolerance than the default, which moved a test's energy by under 0.2 meV. Where the carrier leaves its orbital on the defect, the difference of the two curves is extended as a straight line. Levels have Kumagai and Oba's correction (Phys. Rev. B 89, 195205), and count from that method's own band edges. The ions beyond the cell are added, as a second vibration that a point charge displaces, to the relaxation energies, Huang–Rhys factors, light, barriers and cross-sections. Cross-sections follow Alkauskas, Yan and Van de Walle (Phys. Rev. B 90, 075202), on each method's anharmonic curves. All take HSE06's electron–phonon coupling with the bands within 26 meV of the edge, uncorrected for the cell's charge, and a point charge's Sommerfeld factor at HSE06's harmonic mean mass. That analysis is by our own code. There is no spin–orbit coupling, dispersion term, vibrational entropy or narrowing of the gap by vibrations.", "lab_check": {"result": "This kind missed most of the marks that were set before it was compared with measurements. Only its levels passed. The figures are HSE06's, mostly for Si, Ge and GaN, and no gate oxide or silicon nitride was checked.", "levels": "Passed in HSE06 and DD-r²SCAN, and missed in the other two. 55 of 57 were found, and missed by 0.13 eV on average (10% of the gap), and by up to 0.67. DD-r²SCAN's missed by 0.13, HISS's by 0.18 and r²SCAN's by 0.28. Differences within a host missed by 0.14 eV, which is 90% of their mean size, though those over 0.2 eV had the right sign in 93% of pairs. The only three in oxides (Ga₂O₃ and ZnO) were all about 0.4 eV too shallow (34 to 71% of their depth). HSE06's gaps of GaN and AlN are 8% too narrow, and the other hybrids' 5 to 16% too wide. Oxides' gaps may be further off.", "relaxation_energies": "Missed. 20 were too large by 0.17 eV on average (53% of the measured mean), as an offset and not a factor, and the other hybrids' were larger still. In GaN about 0.07 eV of that comes from how the measured ones are defined. Changes within a host were good to 28%, and those over 0.1 eV had the right sign in 96% of pairs. Ten phonon energies were 37% too low, largely as they leave out the ions beyond the cell.", "light": "Missed. All 16 energies were too low, by 0.45 eV on average (17%; DD-r²SCAN's missed by 12% and HISS's by 11%) and by up to 1.3 in ZnO, though changes over 0.2 eV within a host all had the right sign. Ten widths in GaN were within 11% on average, but their order was unreliable.", "cross_sections": "Missed badly. 30 of 44 got a value. The 16 that release under three times their relaxation energy were off by a median factor of 10, and by up to 10⁵. The other 14 were off by a median factor of about 6,000, and by up to 10¹⁰ or more, nearly all too low, as were all 7 at attractive centres.", "barriers": "Missed. The cross-sections' own had a value for only 11, which missed by 0.02 eV on average, or as much as their size. Of the 16 classical barriers on the curves, 8 were under 0.1 eV, and the rest were 0.12 to 2.3 eV. So a high barrier or a small cross-section here doesn't show that the real capture is slow."}, "known_error": "A random sample, of 69 levels of 25 defects, was repeated in HSE06 in a cell about twice as large, at one k-point. In gaps over 2 eV the levels moved by 0.3% of the gap on average, the relaxation energies by 1.5% of their mean and the barriers by 5% of theirs. In narrower gaps those were 1.3%, 7% and 27%, the last mostly in a few cases. Cross-sections typically moved under twofold, but at worst by over 10⁵ (in Ge). By the later, fuller set of those repeats, about one in nine distances between the minima, and one in seven Huang–Rhys factors, moved by 10% or more. Searching 26 crossings in all coordinates changed their barriers by about 20% of their mean, and lowered 5 by over 0.1 eV. In a small cell, VASP's HSE06 repeated 172 sums of the two relaxation energies to 0.3% of their mean in the wider gaps, and to 0.5% in the narrower. In one more it ended in another electronic state, and was 55% higher. A barrier that rests on an extended curve is rough. Searching 61 defects again, with three times the random moves, found a lower state at 7 of their 183 stable charges (4%).", "definitions": "Q is the mass-weighted distance along the straight line from the higher charge's minimum (x = 0) to the lower's (x = 1). A charge's relaxation energy is its energy at the other's structure above its own minimum. Its phonon energy is from the cell's curvature along Q about that minimum, and its Huang–Rhys factor counts the phonons in its relaxation. A barrier on the curves is the least classical energy at which the two states meet, with the carrier at its band's edge. Tunnelling or a crossing off the line can make a real activation energy far lower, and a repulsive centre's field adds to it. Marcus's is (released − λ)²/4λ, for the mean relaxation energy λ, where the two are within twofold. A capture is inverted if it releases more than the final charge's relaxation energy. Light's energies are vertical ones, between the level and that band's edge. They're given where they lie in the gap and both charges keep the carrier on the defect, and don't show that it glows. A width is at half height, for a Gaussian. It takes one vibration along the line for all those in the cell, and so is narrower than they would give wherever soft and stiff ones both take part. A cross-section is for direct capture by many phonons alone, into one final structure, and is the coefficient over √(3kT/m), with the density-of-states mass. It leaves out capture through excited or hydrogen-like states, other vibrations, Auger capture and light, so a real one can be far larger. The carrier is taken to be in its band, though many oxides trap holes by themselves. A host's atom between the sites, with an empty site beside it, has sometimes just swung aside by about 1 Å, with its bonds whole. A small v is a vacancy.", "notes_with_values_in_HSE06_unless_they_name_another_method": ["Some of these results are doubtful; see the notes after them."], "band_gap_eV": {"HSE06": 5.59, "DD-r²SCAN": 6.65, "HISS": 6.62, "r²SCAN": 4.91}, "level_above_valence_band_eV": {"HSE06": 0.28, "DD-r²SCAN": 0.6, "HISS": 0.55, "r²SCAN": -0.26}, "distance_between_the_minima_u½Å": {"HSE06": 2.93, "DD-r²SCAN": 2.88, "HISS": 2.89, "r²SCAN": 3.22}, "longest_move_of_an_atom_Å": {"HSE06": 0.43, "DD-r²SCAN": 0.41, "HISS": 0.4, "r²SCAN": 0.49}, "part_of_each_relaxation_energy_from_ions_beyond_the_cell_eV": 0.2, "states": [{"charge": 3, "net_spin_μB": 0, "structure_in_HSE06": "One Ga lies 0.54 Å from a 4-fold site of Al, with 3 N at 1.85 to 1.86 Å. One N lies 0.76 Å from a 4-fold site of N, with 1 N at 1.10 Å. Those two atoms are 2.46 Å apart. Of the host's other atoms, these have drawn together: Al–Al from 3.07 to 2.58 Å and Al–N from 3.08 to 2.07 Å. Of the host's other atoms, these have drawn apart: Al–N from 1.89 to 2.62 Å and Al–N from 1.90 to 2.80 Å.", "relaxation_energy_eV": {"HSE06": 1.11, "DD-r²SCAN": 1.16, "HISS": 1.3, "r²SCAN": 0.83}, "phonon_energy_meV": {"HSE06": 61, "DD-r²SCAN": 62, "HISS": 63, "r²SCAN": 64}, "Huang_Rhys_factor": {"HSE06": 17.0, "DD-r²SCAN": 17.0, "HISS": 19.0, "r²SCAN": 12.0}}, {"charge": 2, "net_spin_μB": 1, "structure_in_HSE06": "One Ga lies 0.41 Å from a 4-fold site of Al, with 4 N at 1.86 to 2.42 Å. One N lies 0.63 Å from a 4-fold site of N, with 1 N at 1.17 Å and 1 Al at 1.92 Å. Those two atoms are 2.44 Å apart. Of the host's other atoms, these have drawn together: Al–N from 3.08 to 2.29 Å. Of the host's other atoms, these have drawn apart: Al–N from 1.89 to 2.85 Å.", "relaxation_energy_eV": {"HSE06": 1.62, "DD-r²SCAN": 1.69, "HISS": 1.81, "r²SCAN": 1.41}, "phonon_energy_meV": {"HSE06": 78, "DD-r²SCAN": 80, "HISS": 83, "r²SCAN": 73}, "Huang_Rhys_factor": {"HSE06": 20.0, "DD-r²SCAN": 20.0, "HISS": 21.0, "r²SCAN": 18.0}}], "electron_capture": {"reaction": "Ga_Al–N_i(+3) + e⁻ → Ga_Al–N_i(+2)", "centre": "attractive", "energy_released_eV": {"HSE06": 5.31, "DD-r²SCAN": 6.05, "HISS": 6.07, "r²SCAN": 5.17}, "barrier_on_the_curves_eV": {"HSE06": "not found, as the level stops moving", "DD-r²SCAN": "not found, as the level stops moving", "HISS": "not found, as the level stops moving", "r²SCAN": "not found, as the level stops moving"}, "Marcus's_barrier_eV": {"HSE06": "over 2.5", "DD-r²SCAN": "over 2.5", "HISS": "over 2.5", "r²SCAN": "over 2.5"}, "emitted_light_eV": {"HSE06": 3.69, "DD-r²SCAN": 4.35, "HISS": 4.26, "r²SCAN": 3.76}, "no_cross_section": "The curves give none."}, "hole_capture": {"reaction": "Ga_Al–N_i(+2) + h⁺ → Ga_Al–N_i(+3)", "centre": "repulsive", "energy_released_eV": {"HSE06": 0.28, "DD-r²SCAN": 0.6, "HISS": 0.55, "r²SCAN": -0.26}, "Marcus's_barrier_eV": {"HSE06": 0.22, "DD-r²SCAN": 0.12, "HISS": 0.16, "r²SCAN": 0.43}, "absorbed_light_that_frees_the_carrier_eV": {"HSE06": 1.9, "DD-r²SCAN": 2.3, "HISS": 2.36, "r²SCAN": 1.15}, "doubts_on_the_cross_section": "In HSE06, DD-r²SCAN and HISS the curves cross close to the minimum at which the coupling was taken, where a coupling that is linear in the move vanishes, so the cross-section may be off tenfold or more, mostly by being too small. A point charge overstates the repulsion of so heavy or weakly screened a carrier.", "direct_multiphonon_cross_section_at_300_K_cm²": {"HSE06": "under 1e-24", "DD-r²SCAN": 5.6e-24, "HISS": "under 1e-24"}, "in_HSE06": {"coupling_eV_per_u½Å": 0.011, "coupling_taken_at": "Ga_Al–N_i(+2)", "Sommerfeld_factor_at_300_K": 4.3e-06}}, "agreement_between_methods": {"the_level_lies": {"in the gap's lower half": "HSE06, DD-r²SCAN and HISS", "outside the gap": "r²SCAN"}, "the_electron's_capture_is": {"inverted": "HSE06, DD-r²SCAN, HISS and r²SCAN"}, "the_hole's_capture_is": {"not inverted": "HSE06, DD-r²SCAN, HISS and r²SCAN"}, "range_of_λ_among_the_hybrids_as_percent_of_its_mean": 13}, "atoms_in_HSE06": {"orbital_that_takes_the_carrier": "By Löwdin's projections at x = 0.5 and one k-point, which can make like atoms differ, it has 41% on N2 (mostly p) and 36% on N1 (mostly p), and 2% on the half of the atoms that is furthest from the defect.", "bonds_and_near_distances_that_change_most_Å_from_+3_to_+2": ["Al2–N1 2.399 → 1.918", "Al1–N6 2.067 → 2.293", "Al5–Al1 2.577 → 2.681", "Al3–Al1 2.585 → 2.683", "Al1–Al4 2.583 → 2.674", "N1–N2 1.102 → 1.167"], "columns": "atom | place at x = 0, in Å from the defect's middle | move to x = 1, in Å | moments at x = 0 and 1, in μB | Bader charges likewise", "nearest_atoms": ["Ga1 | 0.75 0.74 0.63 | -0.10 -0.06 -0.07 | 0.00 0.01 | 1.62 1.65", "N1 | -0.75 -0.74 -0.63 | -0.18 -0.18 0.27 | 0.00 0.38 | -0.09 -0.53", "N2 | -1.60 -0.25 -0.13 | 0.10 0.35 -0.22 | 0.00 0.38 | -0.29 -0.53", "N3 | 0.32 2.35 -0.18 | 0.00 0.01 0.01 | 0.00 0.01 | -2.21 -2.21", "N4 | 0.32 0.48 2.42 | 0.00 0.00 -0.02 | 0.00 0.00 | -2.21 -2.23", "N5 | 1.94 -0.44 -0.18 | 0.00 -0.01 0.00 | 0.00 0.01 | -2.18 -2.21", "Al1 | -1.24 -0.42 -2.90 | 0.01 0.01 0.21 | 0.00 0.02 | 2.48 2.49", "Al2 | -1.23 -2.73 0.62 | 0.04 0.14 -0.08 | 0.00 0.04 | 2.45 2.48", "Al3 | -1.24 -2.34 -4.64 | 0.00 0.04 0.04 | 0.00 0.00 | 2.48 2.48", "Al4 | 0.42 0.55 -4.64 | -0.02 -0.01 0.03 | 0.00 0.00 | 2.48 2.48", "N6 | -1.24 -0.41 -4.97 | 0.01 0.00 -0.02 | 0.00 0.00 | -2.52 -2.50", "Al5 | -2.90 0.55 -4.62 | 0.04 -0.02 0.02 | 0.00 0.00 | 2.48 2.48"]}, "curves_in_HSE06": {"columns": "x | Q in u½Å | the cell's energy in eV above its own minimum, of Ga_Al–N_i(+3) | of Ga_Al–N_i(+2). Brackets mark a point that the curve leaves out, as one charge's electrons are changing their state there or before it, and a dash one that wasn't obtained.", "points": ["-0.66 | -1.92 | 2.573 | (3.224)", "-0.49 | -1.43 | 1.396 | (2.284)", "-0.33 | -0.97 | 0.604 | (1.714)", "-0.28 | -0.81 | 0.405 | (1.589)", "0.00 | 0.00 | 0.000 | (1.423)", "0.25 | 0.73 | 0.159 | (1.411)", "0.50 | 1.47 | 0.344 | 1.008", "0.75 | 2.20 | 0.483 | 0.348", "1.00 | 2.93 | 0.909 | 0.000", "1.17 | 3.43 | 1.505 | 0.200", "1.29 | 3.79 | 2.105 | 0.601", "1.44 | 4.24 | 3.046 | 1.388", "1.61 | 4.73 | (4.316) | 2.579"]}, "host_crystal": {"primitive_cell_Å": ["3.1071 0.0000 0.0000", "-1.5536 2.6908 0.0000", "0.0000 0.0000 4.9789"], "supercell_matrix": [[-4, 0, 0], [1, -2, 2], [2, 5, 0]], "nearest_image_Å": 12.4, "means_over_directions_in_r²SCAN": {"optical_permittivity": 4.24, "static_permittivity": 8.23, "mean_longitudinal_optical_phonon_meV": 113}, "masses_of_one_band_and_valley_in_HSE06": {"electron": {"density_of_states": 0.3, "harmonic_mean": 0.3}, "hole": {"density_of_states": 1.6, "harmonic_mean": 0.64}}}, "notes_on_the_results": {"notes_with_values_in_HSE06_unless_they_name_another_method": ["This Ga_Al–N_i(+2) lies 0.07 eV above the lowest that was found at that charge, and so is metastable. The level between the two charges' lowest states is at 0.21 eV from the valence band's edge.", "In HSE06, DD-r²SCAN, HISS and r²SCAN the level stops moving along the line before it reaches the conduction band. An excited state, which an extended curve may follow, or other motions could still take it there, so this doesn't show that electrons are captured slowly.", "In HSE06, DD-r²SCAN and r²SCAN the carrier changes its orbital on the defect between the minima. The curves keep to one orbital, so barriers beyond that change are less sure.", "In r²SCAN an atom ended over 0.25 Å from its start, so the values are for another structure than HSE06's.", "In r²SCAN the level lies outside the gap, so one of the two charges would give up its carrier to a band."]}, "run_times": ["HSE06 relaxation and search for lower electronic states in our DFT code, 4 runs (161 atoms): 16 to 38 s each on one H100.", "HSE06 in our DFT code: both charges' relaxations, the points of both curves, and the searches for lower electronic states (161 atoms): 142 s on one H100.", "HSE06 relaxation of the perfect supercell, and band edges in the primitive cell, in our DFT code (160 atoms): 16 s on one H200.", "HSE06 electron–phonon couplings with the band edges in our DFT code (161 atoms): 63 s on one H100.", "DD-r²SCAN in our DFT code: both charges' relaxations, the points of both curves, and the searches for lower electronic states (161 atoms): 164 s on one H100.", "DD-r²SCAN relaxation of the perfect supercell, and band edges in the primitive cell, in our DFT code (160 atoms): 17 s on one H200.", "HISS in our DFT code: both charges' relaxations, the points of both curves, and the searches for lower electronic states (161 atoms): 179 s on one H100.", "HISS relaxation of the perfect supercell, and band edges in the primitive cell, in our DFT code (160 atoms): 34 s on one H200.", "r²SCAN in our DFT code: both charges' relaxations, the points of both curves, and the searches for lower electronic states (161 atoms): 701 s on 32 vCPUs (AMD EPYC 9755).", "r²SCAN relaxation of the perfect supercell, and band edges in the primitive cell, in our DFT code (160 atoms): 12 s on one H200."]}